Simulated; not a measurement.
{"formula": "TlAcCl", "space_group": "R-3m", "property": "relaxed structure and formation energy", "method": {"name": "r²SCAN+rVV10", "program": "our DFT code", "known_error": "On compounds with a large volume per atom in our tests, it missed measured formation enthalpies by 0.06 eV per atom and volumes by 1.7% on average."}, "notes": ["A learned potential took the relaxation's first steps, and DFT finished it. No distortion of lower symmetry was looked for, except any that an order of spins or orbitals brings, so the crystal may be unstable against one.", "The values with spin–orbit coupling rest on a further run, with no atom moved. All the others leave it out. In our tests on six compounds, our DFT code and VASP differed by 0.01 eV per atom on average in the coupling's effect on the formation energy.", "The hull is built from a list of measured and predicted phases of these elements, in the same method. Most of those were relaxed by a learned potential and then loosely by DFT, which in a few left the potential's cell as it was.", "Without spin–orbit coupling, which lowers free atoms of Tl, Pb, Bi and Po, the cohesive energy is too high.", "The formation energy is relative to hcp Tl, fcc Ac and Cl₂ molecules.", "Our list of phases has no other structure of this formula, so none was compared.", "Actinium has no stable isotope, so this crystal is radioactive.", "Without spin–orbit coupling, the gap in r²SCAN+rVV10 of a halide of Tl or Pb is typically about 10% too narrow.", "With spin–orbit coupling a gap in r²SCAN+rVV10 is usually too narrow, so it needn't be nearer the real one than the gap without."], "values": {"formation_energy_eV_per_atom": -1.57, "energy_above_hull_meV_per_atom": 48, "cohesive_energy_eV_per_atom": 4.07, "band_gap_eV": 0.82, "gap_is_direct": true, "least_direct_gap_eV": 0.82, "density_g_per_cm3": 8.34, "volume_Å3_per_atom": 30.97, "magnetic_order": "none", "formation_energy_with_spin_orbit_eV_per_atom": -1.597, "band_gap_with_spin_orbit_eV": 0.62, "least_direct_gap_with_spin_orbit_eV": 0.62, "dimensions_of_bonding": 3, "is_polar": false, "nearest_neighbours_Å": {"Tl–Tl": 3.01, "Ac–Cl": 3.11}, "neighbours": {"Tl": "3 Tl at 3.01 Å and 3 Ac at 3.29 Å", "Ac": "4 Cl (3 at 3.11 and 1 at 3.18 Å) and 3 Tl at 3.29 Å [AcCl₄, all to one side, with angles of 64 and 102°]", "Cl": "4 Ac (3 at 3.11 and 1 at 3.18 Å) [ClAc₄ tetrahedron, angles 102 to 116°]"}, "lowest_mixture_of_other_formulas": [{"formula": "Ac3Tl4Cl", "space_group": "I4/mcm", "share_of_atoms": 0.667, "formation_energy_eV_per_atom": -0.947, "structure_is_by_analogy": true}, {"formula": "AcCl3", "space_group": "P6_3/m", "share_of_atoms": 0.333, "formation_energy_eV_per_atom": -2.962, "structure_is_from": "the Materials Project"}], "energy_above_that_mixture_meV_per_atom": 48}, "structure": {"cell": {"a": 4.852, "c": 27.343}, "sites": [["Tl", "6c", 0, 0, 0.1463], ["Ac", "6c", 0, 0, 0.4163], ["Cl", "6c", 0, 0, 0.3]], "relaxed_in": "r²SCAN+rVV10", "before_relaxation": {"source": "a calculated one from the Alexandria database", "space_group": "R-3m", "cell": {"a": 4.912, "c": 27.538}, "sites": [["Tl", "6c", 0, 0, 0.1458], ["Ac", "6c", 0, 0, 0.4163], ["Cl", "6c", 0, 0, 0.2994]]}}, "notes_on_the_results": {"notes": ["Through its 4 Cl, Ac shares edges with 3 Ac, and corners with 6 Ac (Ac–Cl–Ac 102°). That count leaves out Tl.", "No moments survive from a start with parallel spins.", "The band gap is direct, at the zone-boundary point k = (0, 0, 1.5). Here k is in the reciprocal axes of the conventional cell."]}, "run_times": {"relaxation_and_ground_state": ["The learned potential PET-MAD, first guess at the structure, which DFT may not use (6 atoms): 11 s on 4 vCPUs (AMD EPYC).", "Our DFT code, r²SCAN+rVV10 single point, 3 runs (6 atoms): from 25 s (64 k-points) to 38 s (50 k-points, spin-polarised) on 4 vCPUs (Intel Xeon), summing to 1.7 min.", "Our DFT code, r²SCAN+rVV10 relaxation (6 atoms, 108 k-points, 7 steps): 83 s on 4 vCPUs (Intel Xeon).", "Our DFT code, r²SCAN+rVV10 single point with band energies, 3 runs (6 atoms, 196 k-points): from 34 s (bands at 12 k-points) to 47 s (bands at 94 k-points) on 4 vCPUs (Intel Xeon), summing to 1.9 min.", "Our DFT code, r²SCAN+rVV10+SOC single point with band energies (6 atoms, 64 k-points, bands at 9 k-points): 65 s on 4 vCPUs (Intel Xeon).", "Our DFT code, r²SCAN+rVV10+SOC single point with band energies (6 atoms, 64 k-points, with a search for the band edges over many further k-points): 52 s on 16 vCPUs (Intel Xeon).", "Together these used 39 vCPU-minutes."]}}